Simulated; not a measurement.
{"formula": "Y2O3", "space_group": "Ia-3", "property": "point defect", "of": {"defect": "K on Y's site", "site": ["Y", "8a", 0, 0, 0]}, "method": {"name": "HSE06 supercell at one k-point, with the atoms relaxed from where r²SCAN left them after a search in PBEsol, and corrected for its size, with r²SCAN's changes of energy in a larger supercell of 160 atoms", "program": "VASP 6.6.1, with our DFT code for the band gap and the permittivities, and pydefect 0.10.1 for the correction", "known_error": "This sort of defect wasn't checked systematically, but donors' levels deeper than 0.1 eV were 0.3 eV from measured ones on average, and anion vacancies' 0.5 eV; it binds localised holes less deeply than our study in r²SCAN, by up to 2 eV in the widest gaps; those tests had no larger supercell and no relaxation in the hybrid. This method failed a later check on impurities of many sorts, though it would have passed without the cases in Ge. It missed 11 of 52 measured levels, and we allowed at most a fifth. With each missed one put at a band edge, it was off by 17% of the gap on average, and a guess of mid-gap by 24%. That leaves out 54 more, which it hadn't settled or hadn't been run for. Of the 33 in hosts other than Ge it missed 2, and was off by 9%, against that guess's 24%."}, "notes": ["An element's sites are numbered in the order in which the structure lists them.", "The remaining notes are on the crystal's structure and ground state.", "The gap in r²SCAN is typically 20 to 30% too narrow, by our tests."], "caution": "Some of these results are doubtful; see the notes after them.", "structure": {"cell": {"a": 10.61}, "sites": [["Y", "8a", 0, 0, 0], ["Y", "24d", 0.2826, 0, 0.25], ["O", "48e", 0.0983, 0.1408, 0.6299]], "relaxed_in": "r²SCAN", "starting_structure": "a measured one from the Crystallography Open Database"}, "values": {"stable_charges": null, "transition_levels": null}, "ground_state": {"method": "r²SCAN", "program": "our DFT code", "energy_above_hull_meV_per_atom": 0, "magnetic_order": "none"}, "notes_on_the_results": {"notes": ["Charges from +2 to −2 were calculated, in a supercell of 80 atoms whose images lie 10.6 Å apart. There, at one mean-value k-point, away from Γ, VASP relaxed 83 defect structures with PBEsol, and then, with r²SCAN, the best at each charge that the defect held. A relaxation stops, often at its first step in the second functional, once it is predicted to gain under 4 meV more in the first or 8 meV in the second, and that gain is counted. One that runs out of steps may have up to 50 meV left. The size correction (after Kumagai and Oba) uses a static permittivity of 12.8. Each of two sites of Y had its own search through the charges. The numbers here are for the site Y1, on which the defect costs least in PBEsol at a charge of −2.", "VASP then relaxed the perfect cell and six of the defect's structures in HSE06, on the same lattice. The perfect cell's atoms moved by up to 0.01 Å, which gained 0.01 eV, and the defect's structures were given the same moves beforehand. The valence-band top is the perfect cell's highest level, moved by r²SCAN's step from its k-point to the true top, and the gap of 5.7 eV is HSE06's by our DFT code.", "With r²SCAN, VASP also relaxed the states that are stable or nearly so in a larger supercell, of 160 atoms whose images lie 15.0 Å apart, and corrected them likewise. That changed their energies by 0.00 eV at −1 and −0.04 eV at −2. HSE06 wasn't run in that cell, and its energies at those charges are given the same changes.", "Its levels in HSE06 aren't settled, since not every run finished soundly.", "Counting from the valence-band top, the study from r²SCAN's energies, in the same gap, has (0/−1) not settled; (−1/−2) at 1.50 eV. That study's energy at a charge of −1 isn't plain r²SCAN's, whose self-interaction tends to spread a carrier. The trapped hole's energy is taken from its orbital, as calculated in the same structure without that carrier.", "These further numbers aren't settled. By HSE06's own states, at +1, 0, −1 and −2, (+1/−1) lies 0.88 eV above the valence-band top, and (−1/−2) lies 1.12 eV above the valence-band top.", "The functionals r²SCAN and DD-RSH-CAM agree that this defect can turn negative (an acceptor level), but not on whether it can also turn positive (a donor level): in r²SCAN it is stable at a charge of 0, −1 and −2; in DD-RSH-CAM at +2, −1 and −2. A level counts here however deep it is, and needn't dope the crystal. Further charges may be stable in each. The defect has no settled list of charges in HSE06. The one level that can be compared is (−1/−2): r²SCAN and DD-RSH-CAM put it 27% and 35% of the way up their gaps, and differ by 8% of the gap. Levels that aren't settled in r²SCAN or HSE06 are left out of this comparison, and the functionals may differ more on those. These results aren't independent: each hybrid starts from r²SCAN's structures and spins and tries no other charge, and r²SCAN takes HSE06's band edges.", "Across a series of dopants on Y's site in this crystal, r²SCAN, HSE06 and DD-RSH-CAM mostly agree on the trend of the levels that all three give as values. Among 10 dopants, 11 pairs of those levels have the same charges and lie at least 5% of the gap apart in some functional, and all three put 9 of these pairs in the same order. That leaves out any level that one of them doesn't settle, on which they may agree less. On whether a dopant can turn positive, negative, both or neither anywhere in the gap, they agree for 6 of the 8 whose stable charges all three give.", "The remaining notes are on the crystal's structure and ground state.", "Only estimates put some other structures of this formula higher, so one may still be lower. They rest partly on a stored DFT result in ABINIT's r²SCAN, shifted by a fit to the scale of our DFT code's r²SCAN, and partly on structures that a learned potential relaxed, and DFT didn't."]}, "run_times": {"this_property": ["Our DFT code, r²SCAN single point (40 atoms, 3×3×3 k-mesh): 11 s on 4 vCPUs (Intel Xeon 6975P-C).", "Our DFT code, HSE06 single point with band energies (40 atoms, 2×2×2 k-mesh, bands at 2 k-points): 1.7 min on 16 vCPUs (AMD EPYC).", "Our DFT code, r²SCAN single point with band energies (40 atoms, 32 k-points, bands at 4 k-points): 79 s on 4 vCPUs (AMD EPYC 7R43).", "Our DFT code, r²SCAN DFPT Γ-point phonons, permittivity and Born charges with their ground state (40 atoms, 3×3×3 k-mesh, further k-points of its own for the field's response): 6 s on one H100 GPU.", "pydefect, finite-size charge corrections, 90 runs: 2 to 5 s each on 4 vCPUs, summing to 3.6 min.", "Its runs, timed or not, include those on the perfect crystal, and the semilocal search for the defect's structures."]}}